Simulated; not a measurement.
{"formula": "La3AuGa2", "space_group": "P4/mmm", "property": "relaxed structure and formation energy", "method": {"name": "r²SCAN", "program": "dft", "known_error": "On alloys and other crystals with few anions or none in our tests, it missed measured formation enthalpies by 0.05 eV per atom and volumes by 1.5% on average. Its competing phases and elements may have used any of our builds. Put on one zero, their energies agreed within 0.13 meV per atom in nine of ten, but about one magnetic run in fifty ended in another state."}, "notes": ["A learned potential took the relaxation's first steps, and DFT finished it. No distortion of lower symmetry was looked for, except any that an order of spins or orbitals brings, so the crystal may be unstable against one.", "The values with spin–orbit coupling rest on a further run, with no atom moved. All the others leave it out.", "The hull is built from a list of measured and predicted phases of these elements, in the same method. Most of those were relaxed by a learned potential and then loosely by DFT, which in a few left the potential's cell as it was.", "In our tests the cohesive energies of 22 transition metals missed by 0.4 eV per atom on average, and a compound carries its elements' errors in proportion.", "The states at the Fermi level are averaged over about 0.1 eV.", "A label such as La1 counts that element's sites, in the structure's order.", "The formation energy is relative to double hcp La, fcc Au and α-Ga.", "Our list of phases has no other structure of this formula, so none was compared."], "values": {"formation_energy_eV_per_atom": -0.683, "energy_above_hull_meV_per_atom": 78, "cohesive_energy_eV_per_atom": 4.16, "band_gap_eV": 0.0, "states_at_fermi_level_per_eV_per_atom": 0.96, "unenhanced_sommerfeld_coefficient_mJ_per_K2_per_mol_of_atoms": 2.27, "density_g_per_cm3": 7.76, "volume_Å3_per_atom": 26.86, "magnetic_order": "none", "formation_energy_with_spin_orbit_eV_per_atom": -0.686, "band_gap_with_spin_orbit_eV": 0.0, "states_at_fermi_level_with_spin_orbit_per_eV_per_atom": 0.95, "dimensions_of_bonding": 3, "is_polar": false, "nearest_neighbours_Å": {"La–Ga": 3.25, "La–Au": 3.27}, "neighbours": {"La1": "8 Ga at 3.29 Å and 6 La (4 at 3.71 and 2 at 3.90 Å)", "La2": "4 Ga at 3.25 Å, 4 Au at 3.27 Å and 6 La (4 at 3.71, 1 at 3.90 and 1 at 3.91 Å)", "Au": "8 La at 3.27 Å", "Ga": "8 La (4 at 3.25 and 4 at 3.29 Å)"}, "shortest_distances_of_other_pairs_Å": {"Au–Au": 3.71, "Ga–Ga": 3.71, "Au–Ga": 3.86}, "lowest_mixture_of_other_formulas": [{"formula": "LaGa", "space_group": "Cmcm", "share_of_atoms": 0.667, "formation_energy_eV_per_atom": -0.69, "structure_is_from": "the Materials Project"}, {"formula": "LaAu", "space_group": "Cmcm", "share_of_atoms": 0.333, "formation_energy_eV_per_atom": -0.9, "structure_is_from": "the Materials Project"}], "energy_above_that_mixture_meV_per_atom": 78}, "structure": {"cell": {"a": 3.711, "c": 11.704}, "sites": [["La", "1a", 0, 0, 0], ["La", "2g", 0, 0, 0.3331], ["Au", "1d", 0.5, 0.5, 0.5], ["Ga", "2h", 0.5, 0.5, 0.1698]], "relaxed_in": "r²SCAN", "before_relaxation": {"source": "a calculated one from the Alexandria database", "space_group": "P4/mmm", "cell": {"a": 3.773, "c": 11.326}, "sites": [["La", "1a", 0, 0, 0], ["La", "2g", 0, 0, 0.3298], ["Au", "1d", 0.5, 0.5, 0.5], ["Ga", "2h", 0.5, 0.5, 0.1648]]}}, "notes_on_the_results": {"notes": ["No lower state came from starting with parallel or opposed spins."]}, "run_times": {"relaxation_and_ground_state": ["The learned potential PET-MAD, first guess at the structure, which DFT may not use (6 atoms): 12 s on 4 vCPUs (AMD EPYC).", "r²SCAN single point, 12 runs: from 8 s (6 atoms, 256 k-points, light settings) to 29 s (12 atoms, 98 k-points, spin-polarised, light settings) on 4 vCPUs (AMD EPYC), summing to 3.1 min.", "r²SCAN single point (12 atoms, 128 k-points, spin-polarised, light settings): 18 s on 16 vCPUs (AMD EPYC).", "r²SCAN relaxation (6 atoms, 256 k-points, 6 steps): 22 s on 4 vCPUs (AMD EPYC).", "r²SCAN relaxation (6 atoms, 588 k-points, 6 steps): 13 s on 16 vCPUs (Intel Xeon).", "r²SCAN single point with band energies (6 atoms, 288 k-points, bands at 149 k-points): 20 s on 4 vCPUs (AMD EPYC).", "r²SCAN single point with density of states (6 atoms, 128 k-points, 1,024-point k-mesh for the density of states): 21 s on 4 vCPUs (AMD EPYC).", "r²SCAN+SOC single point with density of states (6 atoms, 128 k-points, 1,024-point k-mesh for the density of states): 16 s on 16 vCPUs (AMD EPYC).", "Together these used 30 vCPU-minutes."]}}